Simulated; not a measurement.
{"formula": "TlYGeBr6", "space_group": "P312", "property": "relaxed structure and formation energy", "method": {"name": "r²SCAN+rVV10", "program": "our DFT code"}, "notes": ["A learned potential took the relaxation's first steps, and DFT finished it. No distortion of lower symmetry was looked for, except any that an order of spins or orbitals brings, so the crystal may be unstable against one.", "The values with spin–orbit coupling rest on a further run, with no atom moved. All the others leave it out. In our tests on six compounds, our DFT code and VASP differed by 0.01 eV per atom on average in the coupling's effect on the formation energy.", "The hull is built from a list of measured and predicted phases of these elements, in the same method. Most of those were relaxed by a learned potential and then loosely by DFT, which in a few left the potential's cell as it was.", "In our tests the cohesive energies of 22 transition metals missed by 0.4 eV per atom on average, and a compound carries its elements' errors in proportion.", "Without spin–orbit coupling, which lowers free atoms of Tl, Pb, Bi and Po, the cohesive energy is too high.", "Our list of phases has no other structure of this formula, so none was compared.", "The gap of a halide in r²SCAN+rVV10 is typically 25 to 35% too narrow, by our tests.", "With spin–orbit coupling a gap in r²SCAN+rVV10 is usually too narrow, so it needn't be nearer the real one than the gap without."], "structure": {"cell": {"a": 7.232, "c": 6.89}, "sites": [["Tl", "1a", 0, 0, 0], ["Y", "1d", "1/3", "2/3", 0.5], ["Ge", "1f", "2/3", "1/3", 0.5], ["Br", "6l", -0.0001, 0.3721, 0.2658]], "relaxed_in": "r²SCAN+rVV10", "before_relaxation": {"source": "a calculated one from the Alexandria database", "space_group": "P312", "cell": {"a": 7.316, "c": 7.294}, "sites": [["Tl", "1a", 0, 0, 0], ["Y", "1d", "1/3", "2/3", 0.5], ["Ge", "1f", "2/3", "1/3", 0.5], ["Br", "6l", 0.0014, 0.3689, 0.279]]}}, "values": {"formation_energy_eV_per_atom": -1.337, "energy_above_hull_meV_per_atom": 29, "cohesive_energy_eV_per_atom": 3.52, "band_gap_eV": 3.41, "gap_is_direct": false, "least_direct_gap_eV": 3.66, "density_g_per_cm3": 4.5, "volume_Å3_per_atom": 34.67, "magnetic_order": "none", "formation_energy_with_spin_orbit_eV_per_atom": -1.314, "band_gap_with_spin_orbit_eV": 3.18, "least_direct_gap_with_spin_orbit_eV": 3.39, "dimensions_of_bonding": 3, "is_polar": false, "nearest_neighbours_Å": {"Ge–Br": 2.8, "Y–Br": 2.8, "Tl–Br": 3.26}, "neighbours": {"Tl": "6 Br at 3.26 Å [TlBr₆ octahedron]", "Y": "6 Br at 2.80 Å [YBr₆ octahedron, angles 83 to 97°]", "Ge": "6 Br at 2.80 Å [GeBr₆ octahedron, angles 83 to 97°]", "Br": "1 Ge at 2.80 Å, 1 Y at 2.80 Å and 1 Tl at 3.26 Å"}, "lowest_mixture_of_other_formulas": [{"formula": "Tl2YBr5", "space_group": "Pnma", "share_of_atoms": 0.444, "formation_energy_eV_per_atom": -1.586, "structure_is_by_analogy": true}, {"formula": "GeBr2", "space_group": "P2_1/c", "share_of_atoms": 0.333, "formation_energy_eV_per_atom": -0.563, "structure_is_from": "the Materials Project"}, {"formula": "YBr3", "space_group": "C2/m", "share_of_atoms": 0.222, "formation_energy_eV_per_atom": -2.13, "structure_is_from": "the Materials Project"}], "energy_above_that_mixture_meV_per_atom": 29}, "notes_on_the_results": {"notes": ["Through its 6 Br, Tl shares corners with 6 Y and 6 Ge. Through its 6 Br, Y shares edges with 3 Ge, and corners with 6 Tl. Through its 6 Br, Ge shares edges with 3 Y, and corners with 6 Tl.", "The formation energy is relative to hcp Tl, hcp Y (ferromagnetic in r²SCAN+rVV10, unlike the real metal; the moments lower that metal by about 40 meV per Y atom), diamond Ge and solid Br₂.", "No moments survive from a start with parallel spins.", "The band gap is indirect, from Γ to a point near k = (0.5, −0.25, 0.18). The least direct gap lies at a point near k = (0.54, −0.26, 0.18). Here k is in the reciprocal axes of the conventional cell."], "on_the_method": {"known_error": "On compounds with a large volume per atom in our tests, it missed measured formation enthalpies by 0.06 eV per atom and volumes by 1.7% on average. Its competing phases and elements may have used any of our builds. Put on one zero, their energies agreed within 0.13 meV per atom in nine of ten, but about one magnetic run in fifty ended in another state."}}, "run_times": {"relaxation_and_ground_state": ["The learned potential PET-MAD, first guess at the structure, which DFT may not use (9 atoms): 10 s on 4 vCPUs (Intel Xeon).", "Our DFT code, r²SCAN+rVV10 single point, 2 runs (9 atoms): 10 s (48 k-points, spin-polarised) and 11 s (3×3×3 k-mesh) on 4 vCPUs.", "Our DFT code, r²SCAN+rVV10 relaxation, 2 runs (9 atoms): 9 s (4×4×4 k-mesh, 2 steps) and 31 s (48 k-points, 7 steps) on 4 vCPUs.", "Our DFT code, r²SCAN+rVV10 relaxation (9 atoms, 150 k-points, 2 steps): 6 s on 16 vCPUs (AMD EPYC).", "Our DFT code, r²SCAN+rVV10 single point with band energies, 3 runs (9 atoms, 4×4×4 k-mesh): from 15 s (bands at 42 k-points) to 25 s (bands at 35 k-points) on 4 vCPUs, summing to 63 s.", "Our DFT code, r²SCAN+rVV10+SOC single point with band energies, 2 runs (9 atoms, 3×3×3 k-mesh): 6 s (with a search for the band edges over many further k-points) and 10 s (bands at 12 k-points) on 16 vCPUs.", "Together these used 15 vCPU-minutes."]}}